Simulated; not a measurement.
{"formula": "CdSe", "space_group": "F-43m", "property": "point defect", "of": {"defect": "interstitial H"}, "method": {"name": "HSE06 supercell at one k-point, with the atoms held where r²SCAN+rVV10 left them after a search in PBEsol, and corrected for its size", "program": "VASP 6.6.1, with our DFT code for the band gap and the permittivities, and pydefect 0.10.1 for the correction", "known_error": "Hydrogen's levels were 0.09 eV from measured ones on average in eight semiconductors."}, "notes": ["Charges from +1 to −1 were calculated, in a supercell of 54 atoms whose images lie 12.9 Å apart. There, at one mean-value k-point, away from Γ, VASP relaxed eleven defect structures with PBEsol, and then, with r²SCAN+rVV10, the best at each charge that the defect held. A relaxation stops, often at its first step in the second functional, once it is predicted to gain under 4 meV more in the first or 8 meV in the second, and that gain is counted. One that runs out of steps may have up to 50 meV left. The size correction (after Kumagai and Oba) uses a static permittivity of 9.9.", "Only the nearest neighbours are listed, so longer bonds may be left out.", "A shallow level's depth isn't the hybrid's own, since the model takes its mass and permittivity from the study in r²SCAN."], "caution": "Some of these results are doubtful; see the notes after them.", "values": {"host_band_gap_eV": 1.52, "stable_charges": [1, 0], "transition_levels": [{"charges": "+1/0", "above_valence_band_eV": 1.51, "below_conduction_band_eV": 0.01, "kind": "shallow donor"}]}, "structure": {"cell": {"a": 6.101}, "sites": [["Cd", "4a", 0, 0, 0], ["Se", "4c", 0.25, 0.25, 0.25]], "relaxed_in": "r²SCAN+rVV10", "starting_structure": "a calculated one from the Materials Project"}, "ground_state": {"method": "r²SCAN+rVV10", "program": "our DFT code", "energy_above_hull_meV_per_atom": 0, "magnetic_order": "none"}, "notes_on_the_results": {"notes": ["VASP then ran HSE06 on three of the defect's structures and on the perfect cell, with the atoms held. Those are the states that were stable in r²SCAN or might become so, and the hybrid hasn't tested any other charge. The valence-band top is the perfect cell's highest level, moved by r²SCAN's step from its k-point to the true top, and the gap of 1.5 eV is HSE06's by our DFT code.", "As the Fermi level rises through the gap, the defect's charge goes from +1 to 0. (+1/0) is shallow: no deeper state of its electron was found, and a hydrogen-like model with a calculated band mass of 0.11 free-electron masses binds it by roughly 0.015 eV. No negative state was found to be stable in the gap (though the crossing (+1/−1) lies only 0.24 eV inside the conduction band).", "Counting from the valence-band top, the study from r²SCAN+rVV10's energies, in the same gap, has (+1/0) shallow, about 0.015 eV from the conduction-band bottom by a hydrogen-like model.", "At a charge of +1, it has 1 Se at 1.49 Å.", "In HSE06 some of the charge is in a band at a charge of 0, so that state is left out.", "These further numbers aren't settled. A state at a charge of 0 isn't counted, since some of the charge is in a band. If it is counted, then by HSE06's own states, at +1, 0 and −1, (+1/0) lies 0.91 eV inside the conduction band. The energy of so spread an electron depends on the cell. At its one k-point, the perfect crystal's lowest empty level lies 1.16 eV above the conduction-band bottom, and the electron gains up to 0.09 eV by exchange with itself.", "The remaining notes are on the crystal's structure and ground state.", "At its size, the gap in r²SCAN+rVV10 is typically 20 to 40% too narrow, by our tests, and can be under half the real one."]}, "run_times": {"this_property": ["Our DFT code, r²SCAN single point, 2 runs (2 atoms): 3 s (6×6×6 k-mesh) and 4 s (9×9×9 k-mesh) on 4 vCPUs (Intel Xeon).", "Our DFT code, r²SCAN single point with band energies, 3 runs (2 atoms): from 3 s (6×6×6 k-mesh, bands at 2 k-points) to 4 s (7×7×7 k-mesh, bands at 4 k-points) on 4 vCPUs, summing to 11 s.", "Our DFT code, HSE06 single point with band energies (2 atoms, 7×7×7 k-mesh, bands at 1 k-point): 12 s on 16 vCPUs (AMD EPYC).", "Our DFT code, r²SCAN DFPT Γ-point phonons, permittivity and Born charges with their ground state (2 atoms, 7×7×7 k-mesh, 10×10×10 k-mesh for the density and further k-points of its own for the field's response): 19 s on 4 vCPUs (AMD EPYC).", "pydefect, finite-size charge corrections, 13 runs: 2 to 3 s each on 4 vCPUs (AMD EPYC), summing to 30 s.", "Its runs, timed or not, include those on the perfect crystal, and the semilocal search for the defect's structures."]}}